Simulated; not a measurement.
{"title": "Diffusion of Mg through IrAl, by Ir vacancies", "series": ["Guests in IrAl, on the Ir site", "Mg in intermetallic compounds, on a host atom's site"], "method": "Plane-wave PAW DFT in our DFT code, in a neutral periodic cell of the ideal crystal, of fixed size, at 0 K, with no zero-point energy or spin–orbit coupling. The learned potential PET-OMat-S 1.0 proposed starting structures, and gives none of the values. r²SCAN relaxed them with quicker settings: a 2×2×2 k-mesh, a smearing of 0.2 eV, coarser grids, larger cores for a host's late metals, and plane waves that fade out around 390 eV. r²SCAN's energies are single points at those structures, on a 5×5×5 mesh (interpolated from a coarser one) with that cutoff at 570 eV and a search for lower electronic and magnetic states, and are extrapolated from a smearing of 0.1 eV to none. PBEsol, RPBE and optB86b-vdW gave single points on the coarse mesh, with spin only where r²SCAN has moments and with those structures stretched to each one's own lattice, and take r²SCAN's correction for the mesh.", "search": "The potential found 7 forms and tried 36 paths between them. r²SCAN then made 8 relaxations, screened the saddles that could matter by single points, and made 5 climbing-image elastic bands, from bent starts. No saddle's vibrations were calculated. The search allows one vacancy, within 5.4 Å of the guest, and at most one host atom on a wrong site, so it leaves out clusters of vacancies. This is diffusion through the perfect lattice, while in a real film grain boundaries are often much faster.", "definitions": "The migration barrier is the highest saddle of the lowest path found on which the guest can travel without end, over the defect's lowest form. The pair has to travel as a whole, so the vacancy must also get round the guest, or leave it and come back. A binding energy is positive where the two attract. The activation energies are the highest saddle over the lone guest on its site, with and without the cost of making the vacancy, and hold at low temperature while few guests are paired. But where a vacancy costs less than the binding energy, most guests on these sites are paired in equilibrium, so the one with equilibrium vacancies counts from the pair, and equals the migration barrier. Clusters aren't allowed for. A guest that prefers another sort of site has to pay that difference too. A removed host atom joins its own pure element (face-centred cubic Ir; face-centred cubic Al), so energies for different sites aren't for one equilibrium. A relaxation volume is by how much the defect would swell a free crystal, and directions are on the conventional cell's three axes.", "known_errors": "Against measurements, the main method's activation energies with equilibrium vacancies, taken at a pure element's chemical potential or midway between the two and not at these records' narrower limits, were 51% off on average (2.25 eV, and at worst 101% too high, for Mo in MoSi₂) for 10 cases in TiC, ZrC, NbC, NiAl, MoSi₂, TiSi₂, CoSi₂ and TiN, and 9 were too high. That misses our mark for the values. The other functionals erred alike. The cell's size and the search's limits explain a part. The rest, which wasn't tested, is probably that real samples are off stoichiometry, and diffuse by clusters of defects or along boundaries. So diffusion in a real film may be many decades faster. The barrier wasn't checked apart from the other terms. In tests, a final mesh 1.6 times as dense moved 9 barriers by 0.01 eV on average (0.4% of their size, and 0.03 eV at most), and 21 vacancies' formation energies by 0.03 eV on average (1.4% of their size, and 0.13 eV at most). Cells of twice the size moved 14 barriers by 0.09 eV on average (3.0% of their size, and 0.39 eV at most), and 12 vacancies' formation energies by 0.07 eV on average (2.3% of their size, and 0.29 eV at most). VASP in our DFT code's place moved 7 barriers by 0.01 eV on average (0.3% of their size, and 0.02 eV at most), and 4 vacancies' formation energies by 0.01 eV on average (0.3% of their size, and 0.02 eV at most). The search can miss a lower path or form. Of 53 routes that a test searched again, twice as hard and with other potentials, 4 ended with a saddle or a resting form over 0.1 eV lower, and 2 with one that much higher, by up to 23% of the barrier. Binding energies are less sure in proportion. The denser mesh moved 7 of them by 0.03 eV on average (9% of their size, and 0.06 eV at most), and the larger cells moved 10 by 0.04 eV (10%, and 0.14 eV at most).", "doubts": ["Some of these results are doubtful; see the notes after them."], "host": {"name": "IrAl", "structure": "CsCl type", "space_group": "Pm-3m (221)", "r²SCAN lattice constants, Å": [2.994, 2.994, 2.994], "r²SCAN bulk modulus, GPa": 250, "supercell": "108 sites, at least 12.7 Å from their images", "formation energy, eV per atom": {"r²SCAN": -1.04, "PBEsol": -0.93, "RPBE": -0.92, "optB86b-vdW": -0.93}, "r²SCAN mean Bader charges, e": {"Ir": -2.33, "Al": 2.33}}, "values": {"migration barrier, eV": {"r²SCAN": 5.12, "PBEsol": 4.88, "RPBE": 4.47, "optB86b-vdW": 4.61}, "vacancy's formation energy, eV": {"against pure Ir": {"r²SCAN": 0.61, "PBEsol": 0.62, "RPBE": 0.56, "optB86b-vdW": 0.57}}, "binding energy of the lowest pair, eV": {"r²SCAN": 0.09, "PBEsol": 0.1, "RPBE": 0.1, "optB86b-vdW": 0.1}, "activation energy at a fixed concentration of vacancies, eV": {"r²SCAN": 5.02, "PBEsol": 4.78, "RPBE": 4.37, "optB86b-vdW": 4.51}, "r²SCAN binding energy of a pair 5.19 Å apart, eV": 0.03, "the path's highest hop that moves the guest": {"in which": "an atom of Al moves 2.37 Å and the guest moves 2.36 Å", "its top over the lowest pair, eV": {"r²SCAN": 1.58, "PBEsol": 1.49, "RPBE": 1.38, "optB86b-vdW": 1.43}}, "directions": "That barrier is for travel in all three dimensions.", "agreement": "r²SCAN, PBEsol, RPBE and optB86b-vdW put the migration barrier from 4.47 to 5.12 eV, a spread of 13% of r²SCAN's value."}, "rates": {"about": "Each is log₁₀ of a rate in s⁻¹, as ν exp(−E/kT) with that functional's energy. ν is 3.7 THz, the frequency in a sine-shaped well of the limiting hop's r²SCAN height, length and mass. That leaves out the entropy and the number of equivalent hops, which can add two or more decades, and an error of 0.1 eV is 0.75 decades at 400 °C.", "one pair's passages over the highest saddle": {"100 °C": {"r²SCAN": -56.5, "PBEsol": -53.3, "RPBE": -47.8, "optB86b-vdW": -49.7}, "400 °C": {"r²SCAN": -25.7, "PBEsol": -24.0, "RPBE": -20.9, "optB86b-vdW": -22.0}, "800 °C": {"r²SCAN": -11.5, "PBEsol": -10.3, "RPBE": -8.4, "optB86b-vdW": -9.1}}}, "the lowest form, in r²SCAN": {"form": "The guest is on a site of Ir, 0.05 Å from its centre. Empty site: Ir (4.2 Å from the guest).", "guest's nearest atoms' distances, Å": {"Al": [2.64, 2.64, 2.64, 2.64, 2.65, 2.65, 2.67, 2.67], "Ir": [2.94, 2.94, 2.96, 2.96, 3.01, 3.01]}, "guest's Bader charge, e": 1.6, "guest's Bader volume, Å³": 4.9, "guest's moment, μB": 0.0, "relaxation volume, Å³": -1.8, "atoms around the guest (x y z from it, Å)": "Al -1.56 -1.52 1.49; Al 1.49 1.52 -1.56; Al -1.56 1.52 1.49; Al 1.49 -1.52 -1.56; Al 1.58 -1.42 1.58; Al 1.58 1.43 1.58; Al -1.56 -1.51 -1.56; Al -1.56 1.51 -1.56; Ir 2.94 0.00 -0.07; Ir -0.07 0.00 2.94; Ir -0.03 -2.96 -0.03; Ir -0.03 2.96 -0.03; Ir -3.01 0.00 -0.04; Ir -0.04 0.00 -3.01"}, "the highest saddle, in r²SCAN": {"on a hop in which": "an atom of Ir moves 3.06 Å", "that atom's nearest atoms' distances, Å": {"Al": [2.22, 2.23, 2.47, 2.48], "Mg": [2.78]}, "guest's nearest atoms' distances, Å": {"Al": [2.64, 2.64, 2.68, 2.68, 2.68, 2.69, 2.73, 2.73], "Ir": [2.78, 2.81, 3.03, 3.03, 3.06, 3.07]}, "guest's Bader charge, e": 1.59, "guest's Bader volume, Å³": 5.0, "guest's moment, μB": 0.0, "relaxation volume, Å³": 7.8, "atoms around the guest (x y z from it, Å)": "Al 1.62 -1.56 -1.39; Al 1.62 1.56 -1.39; Al -1.52 1.51 1.61; Al -1.53 -1.51 1.61; Al -1.29 -1.90 -1.39; Al -1.25 1.93 -1.39; Al 1.58 -1.51 1.64; Al 1.58 1.51 1.64; Ir -2.40 0.03 -1.40; Ir 0.15 0.00 -2.81; Ir 0.03 0.00 3.03; Ir 3.03 0.00 0.13; Ir 0.12 -3.05 0.19; Ir 0.13 3.06 0.19"}, "path": {"about": "Energies here are r²SCAN's with the quicker settings, over form A, which is the lowest with the final ones. These hops can be repeated without end, and each round advances the guest by 2.12 Å along [0 1 1] on average.", "forms": {"A": {"energy, eV": 0.0, "form": "The guest is on a site of Ir, 0.05 Å from its centre. Empty site: Ir (4.2 Å from the guest)."}, "B": {"energy, eV": 1.25, "form": "The guest is on a site of Ir, 0.09 Å from its centre. Empty site: Ir (3.1 Å from the guest)."}, "C": {"energy, eV": 0.57, "form": "The guest is on a site of Al, 0.19 Å from its centre. Empty or shared site: Ir (2.4 Å from the guest). An atom of Al (2.7 Å from the guest) stands on a site of Ir."}}, "hops": [{"from": "A", "to": "B", "in which": "an atom of Ir moves 3.06 Å", "top, eV": 5.12}, {"from": "B", "to": "A", "in which": "an atom of Ir moves 3.06 Å", "top, eV": 5.12}, {"from": "A", "to": "C", "in which": "an atom of Al moves 2.37 Å and the guest moves 2.36 Å", "top, eV": 1.56}, {"from": "C", "to": "C", "in which": "an atom of Al moves 2.35 Å and an atom of Al moves 2.35 Å", "top, eV": 1.72}, {"from": "C", "to": "A", "in which": "an atom of Al moves 2.37 Å and the guest moves 2.36 Å", "top, eV": 1.56}]}, "notes_on_the_results": {"doubts": ["In r²SCAN this ideal crystal would gain by forming vacancies at any chemical potentials, so a real one probably differs from it, and nothing is given for an equilibrium.", "A host atom's hop limits the path, and atoms can take wrong sites well under its top. Cycles with two host atoms on wrong sites weren't tried, so the barrier is an upper bound."]}, "run_times": ["r²SCAN relaxation of the perfect supercell, in our DFT code (108 atoms): 48 s on 16 vCPUs (AMD EPYC).", "r²SCAN single points at the full cutoff, on the fine mesh with a search for lower electronic states, and on the coarse mesh, in our DFT code, 8 runs (107 to 108 atoms): 33 to 44 s each on one H100.", "single points in PBEsol, RPBE, optB86b-vdW, in our DFT code, 4 runs (107 to 108 atoms): 11 to 34 s each on one H100.", "relaxations of a reference crystal or molecule in each functional, in our DFT code, 8 runs (1 to 2 atoms): 6 to 16 s each on 8 vCPUs (AMD EPYC, AMD EPYC 9755).", "a search for forms and paths with the learned potential PET-OMat-S 1.0, which only proposes structures (107 atoms): 342 s on 8 vCPUs (Intel Xeon).", "a stretch of the search for the lowest path, which is many r²SCAN relaxations and elastic bands, in our DFT code (107 atoms): 77 s on one H100.", "a search for single sites' forms with the learned potential PET-OMat-S 1.0, which only proposes structures, 2 runs (107 to 108 atoms): 51 to 259 s each on 4 vCPUs (AMD EPYC, Intel Xeon).", "r²SCAN relaxations of one site, in our DFT code, 2 runs (107 to 108 atoms): 35 to 52 s each on 8 vCPUs (AMD EPYC, Intel Xeon 6975P-C)."]}